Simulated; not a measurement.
{"formula": "Ag2AuZn2", "space_group": "Immm", "property": "optical response and colour of a metal", "method": {"name": "r²SCAN", "program": "dft", "known_error": "In our tests on 21 metals, its reflectance near 633 nm missed the measured one by 4 percentage points in the median, but by 19 to 28 in copper, TiN and AuAl₂, and in an earlier test by 38 in VN."}, "notes": ["The spectrum is that of independent particles, without local fields or spin–orbit coupling. The free electrons' damping isn't calculated, but taken as 0.1 eV. The transitions between bands are smeared by 0.1 eV, and their lifetimes, which would smooth peaks and dips, are left out.", "A reflectance is a flat surface's at normal incidence, and the colour is that of its mirror reflection in daylight. They and ε are means over polarisations. The film is free-standing and has that mean ε, and the sunlight is AM1.5G. The sphere is far smaller than the wavelength, and a value for a range is a mean over photon energy.", "r²SCAN puts the filled d bands of Ag and Au too high, so any transitions from them begin too low, in a true metal by some tenths of an eV.", "The lowest plasmon is taken as the first energy at which ε₁ rises through zero with an ε₂ under 2, or under 5 if that zero is sharp."], "values": {"unscreened_plasma_energy_of_free_electrons_eV": 7.9, "least_unscreened_plasma_energy_over_polarisations_eV": 7.04, "polarisation_of_plasmon_and_onset": "along a", "lowest_plasmon_eV": null, "interband_onset_eV": null, "reflectance_percent": {"450 nm": 69, "550 nm": 71, "633 nm": 75, "650 nm": 77}, "permittivity_at_633_nm": {"ε1": -15, "ε2": 12}, "interband_ε2": {"0.5 eV": 36, "0.75 eV": 23, "1 eV": 25, "1.25 eV": 29, "1.5 eV": 21, "2 eV": 12, "3 eV": 6.7, "5 eV": 3.6}, "plasmonic_quality_−ε1/ε2_at_633_nm": 1.3, "colour_CIELAB": {"L*": 88, "a*": 0, "b*": 2, "C*": 2}, "sunlight_absorbed_by_an_opaque_piece_percent": 21, "daylight_through_a_10_nm_film_percent": 28, "width_of_hyperbolic_range_eV": 0.0, "absorption_of_a_small_sphere_in_water_um2_per_um3": {"400 to 700 nm": 18, "700 to 1350 nm": 2.5}, "mean_interband_ε2_from_800_to_2500_nm": 26}, "structure": {"cell": {"a": 4.007, "b": 5.827, "c": 7.12}, "sites": [["Ag", "4i", 0, 0, 0.3001], ["Au", "2b", 0, 0.5, 0.5], ["Zn", "4g", 0, 0.2859, 0]], "relaxed_in": "r²SCAN", "starting_structure": "a calculated one from the Alexandria database"}, "ground_state": {"method": "r²SCAN", "program": "dft", "energy_above_hull_meV_per_atom": 80, "magnetic_order": "none"}, "notes_on_the_results": {"notes": ["The free electrons' plasma energy is 7.90 eV (8.4 along a, 8.2 along b and 7.0 along c). The plasmon is given for light polarised along a, where the crystal conducts best. That polarisation's ε₁ first rises through zero at 7.90 eV, but with an ε₂ of 2.5 that is too damped to count as a plasmon. With such a loss a zero counts only if its width is under a fifth of its energy, and this one's width is more than that energy. That polarisation has no plasmon up to 23 eV.", "Up to 8 eV, the mean ε₂ of the transitions between bands has a local peak of 29 at 1.2 eV. For light polarised along a, the ε₂ of the transitions between bands is already over 1 at 0.3 eV, the lowest energy that is looked at, so no onset is given.", "At 633 nm, by axis, ε is −20 + 11i along a, −16 + 17i along b and −10 + 8.8i along c. Depending on the polarisation, it reflects 82% along a, 72% along b and 70% along c, a contrast of 12 points.", "The absorption of a small sphere of it in water has no strong, clear peak between 0.5 and 5 eV, but rises to 121 μm² per μm³ by 5 eV. The sphere's plasmon needs ε₁ near −3.5 and a small ε₂.", "From 6.46 eV to 8 eV, the highest that is looked at, ε₁ is negative for one polarisation and positive for another. But to count as hyperbolic it has to be larger in size than ε₂ in both, and no such range is 0.05 eV wide. Within that stretch it comes nearest at 6.80 eV, where ε is −0.23 + 2.9i along a, −0.02 + 2.8i along b and 0.22 + 2.9i along c.", "The remaining notes are on the crystal's structure and ground state.", "Another structure of this formula, one from Alexandria in space group C2/m, lies 47 meV per atom below the crystal."]}, "run_times": {"this_property": ["r²SCAN single point with independent-particle optics (5 atoms, 720 k-points, 180-point k-mesh for the optics, 68 bands, k·p interpolation between the k-points): 63 s on 4 vCPUs (Intel Xeon)."]}}